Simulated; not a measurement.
{"formula": "LaCuAl", "space_group": "P2_1/c", "property": "optical response and colour of a metal", "method": {"name": "r²SCAN", "program": "dft", "known_error": "In our tests on 21 metals, its reflectance near 633 nm missed the measured one by 4 percentage points in the median, but by 19 to 28 in copper, TiN and AuAl₂, and in an earlier test by 38 in VN."}, "notes": ["The spectrum is that of independent particles, without local fields or spin–orbit coupling. The free electrons' damping isn't calculated, but taken as 0.1 eV. The transitions between bands are smeared by 0.1 eV, and their lifetimes, which would smooth peaks and dips, are left out.", "A reflectance is a flat surface's at normal incidence, and the colour is that of its mirror reflection in daylight. They and ε are means over polarisations. The film is free-standing and has that mean ε, and the sunlight is AM1.5G. The sphere is far smaller than the wavelength, and a value for a range is a mean over photon energy.", "r²SCAN puts the filled d bands of Cu too high, so any transitions from them begin too low, in a true metal by some tenths of an eV. r²SCAN misplaces the f levels of La, so the transitions from or to them are unreliable.", "The lowest plasmon is taken as the first energy at which ε₁ rises through zero with an ε₂ under 2, or under 5 if that zero is sharp. The strongest peak of energy loss can lie far higher. Over 8 eV ε₁ often grazes zero, so the plasmon can be many eV wide, and another zero could have counted. Its energy hasn't been tested against measurement."], "values": {"unscreened_plasma_energy_of_free_electrons_eV": 2.69, "least_unscreened_plasma_energy_over_polarisations_eV": 2.39, "polarisation_of_plasmon_and_onset": "in the direction in which the crystal conducts best", "lowest_plasmon_eV": 12.51, "interband_onset_eV": null, "reflectance_percent": {"450 nm": 54, "550 nm": 54, "633 nm": 55, "650 nm": 56}, "permittivity_at_633_nm": {"ε1": -2.5, "ε2": 19}, "interband_ε2": {"0.5 eV": 82, "0.75 eV": 47, "1 eV": 35, "1.25 eV": 27, "1.5 eV": 24, "2 eV": 18, "3 eV": 11, "5 eV": 6.9}, "plasmonic_quality_−ε1/ε2_at_633_nm": 0.13, "colour_CIELAB": {"L*": 79, "a*": 0, "b*": 0, "C*": 0}, "sunlight_absorbed_by_an_opaque_piece_percent": 41, "daylight_through_a_10_nm_film_percent": 25, "width_of_hyperbolic_range_eV": 0.0, "absorption_of_a_small_sphere_in_water_um2_per_um3": {"400 to 700 nm": 18, "700 to 1350 nm": 5.7}, "mean_interband_ε2_from_800_to_2500_nm": 39}, "structure": {"cell": {"a": 6.081, "b": 6.505, "c": 7.88, "beta": 122.04}, "sites": [["La", "4e", 0.2282, 0.1433, 0.4135], ["Cu", "4e", 0.3624, 0.5864, 0.3104], ["Al", "4e", 0.2413, 0.633, 0.5659]], "relaxed_in": "r²SCAN", "starting_structure": "a calculated one from the Alexandria database"}, "ground_state": {"method": "r²SCAN", "program": "dft", "energy_above_hull_meV_per_atom": 17, "magnetic_order": "none"}, "notes_on_the_results": {"notes": ["The free electrons' plasma energy is 2.69 eV (3.1 at 22° from c, 2.6 at 11° from a and 2.4 along b). The plasmon is given for light polarised in the direction in which the crystal conducts best. With the transitions between bands, the lowest plasmon lies at 12.51 eV, where that polarisation's ε₁ rises through zero and ε₂, with the free electrons' part, is 0.42.", "For light polarised in the direction in which the crystal conducts best, the ε₂ of the transitions between bands is already over 1 at 0.3 eV, the lowest energy that is looked at, so no onset is given. A clear window, in which it stays under 1 just above the plasmon, is looked for only where the plasmon lies under 5 eV.", "At 633 nm, depending on the polarisation, the reflectance runs from 51 to 59%, a contrast of 8 points.", "The absorption of a small sphere of it in water has no strong, clear peak between 0.5 and 5 eV, but rises to 73 μm² per μm³ by 5 eV. The sphere's plasmon needs ε₁ near −3.5 and a small ε₂.", "From 1.98 eV to 2.26 eV, ε₁ is negative for one polarisation and positive for another, and that is the widest of several such stretches. But to count as hyperbolic it has to be larger in size than ε₂ in both, and no such range is 0.05 eV wide. Within that stretch it comes nearest at 2.20 eV, where ε is −4.2 + 16i along c and 0.57 + 17i along b.", "The remaining notes are on the crystal's structure and ground state.", "Another structure of this formula, one built by analogy with a form of PrCuAl, in space group P-62m, lies 16 meV per atom below the crystal."]}, "run_times": {"this_property": ["r²SCAN single point with independent-particle optics (12 atoms, 252 k-points, 191 bands, k·p interpolation between the k-points): 1.8 min on 16 vCPUs (Intel Xeon)."]}}